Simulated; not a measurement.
{"formula": "Tl2PbTa2O7", "space_group": "I4/mmm", "property": "electric field gradients and quadrupole couplings", "method": {"name": "r²SCAN", "program": "dft", "known_error": "In our tests on 74 crystals, 83 quadrupole couplings of various elements lay typically 10% from the measured ones, and within 25% four times in five, though small ones can be far off."}, "notes": ["The gradients are for atoms at rest. Vzz is the tensor's principal value of largest size. A coupling is the size of eQVzz/h, for the isotope's tabulated quadrupole moment Q (Stone, IAEA, INDC(NDS)-0833, 2021). A site's number counts its element's sites in the structure's order.", "Spin–orbit coupling is left out, which can move the gradients at and beside Tl, Pb and Ta. In our tests it moved some heavy elements' by next to nothing, and Bi's in Bi₂Se₃ by over half.", "We haven't compared a gradient at Tl and Pb with measurement, so the known error doesn't cover it.", "The remaining notes are on the crystal's structure and ground state.", "The gap in r²SCAN is typically 20 to 30% too narrow, by our tests."], "caution": "Some of these results are doubtful; see the notes after them.", "structure": {"cell": {"a": 3.977, "c": 23.219}, "sites": [["Tl", "4e", 0, 0, 0.1951], ["Pb", "2a", 0, 0, 0], ["Ta", "4e", 0, 0, 0.4081], ["O", "2b", 0, 0, 0.5], ["O", "4e", 0, 0, 0.3281], ["O", "8g", 0, 0.5, 0.0843]], "relaxed_in": "r²SCAN", "starting_structure": "a calculated one, made by putting other elements into a structure from the Materials Project or the Crystallography Open Database and relaxing it with the learned potential PET-OMat"}, "values": {"sites": {"Tl": {"Vzz_1e21_V_per_m2": 7.68, "asymmetry": 0.0}, "Pb": {"Vzz_1e21_V_per_m2": 5.49, "asymmetry": 0.0}, "Ta": {"Vzz_1e21_V_per_m2": -10.9, "asymmetry": 0.0, "isotope": "181Ta", "quadrupole_coupling_size_MHz": 837, "highest_NQR_line_MHz": 179}, "O1": {"Vzz_1e21_V_per_m2": 0.83, "asymmetry": 0.0, "Vzz_axis": "along c (towards a neighbouring Ta)", "isotope": "17O", "quadrupole_coupling_size_MHz": 0.516, "highest_NQR_line_MHz": 0.155}, "O2": {"Vzz_1e21_V_per_m2": -3.23, "asymmetry": 0.0, "Vzz_axis": "along c (towards a neighbouring Ta)", "isotope": "17O", "quadrupole_coupling_size_MHz": 2.0, "highest_NQR_line_MHz": 0.599}, "O3": {"Vzz_1e21_V_per_m2": -1.87, "asymmetry": 0.94, "Vzz_axis": "along c", "isotope": "17O", "quadrupole_coupling_size_MHz": 1.16, "highest_NQR_line_MHz": 0.31}}}, "ground_state": {"method": "r²SCAN", "program": "dft", "energy_above_hull_meV_per_atom": 20, "magnetic_order": "none"}, "notes_on_the_results": {"notes": ["By Löwdin's projections, O1's p orbital along the axis of Vzz holds 1.67 electrons, and the two across it 1.69 each on average; O2's p orbital along the axis of Vzz holds 1.66 electrons, and the two across it 1.60 each on average; O3's p orbital along the axis of Vzz holds 1.69 electrons, and the two across it 1.65 each on average. These counts move charge from anions to cations, so they compare only between sites with like neighbours, and to about 0.03 electron. In our tests an imbalance of under 0.2 electron followed the gradient poorly.", "Where the asymmetry is near 1, Vzz's sign and axis say little."]}, "run_times": {"this_property": ["r²SCAN single point with electric field gradients (12 atoms, 200 k-points): 14 s on 4 vCPUs (Intel Xeon).", "r²SCAN single point (12 atoms, 200 k-points): 17 s on 4 vCPUs (Intel Xeon).", "Together these used 2.1 vCPU-minutes."]}}